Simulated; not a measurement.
{"series": "Loss of an alkene from NiPr2 in Sn(NiPr2)Z3, in the gas", "what_changes": "the ligand Z, which stays", "about": "These values are gathered from the members' own records, and the series may have further members that aren't given here. A pair of members is compared in the methods that have both. The methods disagree on it if two put it in opposite orders, each by more than any stated margin, and it's otherwise too close to tell if one is within that margin. Signs are counted likewise. A percentage is null where the mean size is within the margin. Agreement between methods doesn't show that they're right.", "quantities": [{"quantity": "the reaction's enthalpy at 298 K, in kJ/mol", "methods_and_checks": ["Single points, in Gaussian bases, on PBE0-D3(BJ) structures, with shared vibrational and spin–orbit terms. CCSD(T) is in a triple-zeta basis, with MP2's correction to quadruple zeta. A member may never have been made. The check that follows covers only the members that are marked as within it. On 16 measured enthalpies of reductive elimination (of H2, CH4, SiH4 or a halogen, mostly from groups 13 and 14), ωB97M-V is off by a mean of 11 kJ/mol (3.7%), and passes the marks that were set beforehand."], "members": [{"member": "SnH3(NiPr2) (Z = H)", "ωB97M-V": 63.2, "PBE0-D3(BJ)": 70.9, "r²SCAN-D4": 61.2, "ωB97M(2)": 64.6, "CCSD(T)": 61.3}, {"member": "SnMe3(NiPr2) (Z = Me)", "ωB97M-V": 62.9, "PBE0-D3(BJ)": 70.4, "r²SCAN-D4": 60.8, "ωB97M(2)": 64.3, "CCSD(T)": 61.2}, {"member": "SnCl3(NiPr2) (Z = Cl)", "ωB97M-V": 66.9, "PBE0-D3(BJ)": 74.9, "r²SCAN-D4": 65.1, "ωB97M(2)": 70.0, "CCSD(T)": 66.6}, {"member": "Sn(NiPr2)4 (Z = NiPr2, diisopropylamido)", "ωB97M-V": 28.2, "PBE0-D3(BJ)": 33.6, "r²SCAN-D4": 24.0, "ωB97M(2)": 27.7}], "agreement": {"margin": 4.0, "all methods": {"on_each_member's_sign": {"agree": 4, "disagree": 0}, "on_each_pair's_order": {"agree": 3, "disagree": 0, "too_close_to_tell": 3}}, "PBE0-D3(BJ) against ωB97M-V": {"on_each_member's_sign": {"agree": 4, "disagree": 0}, "on_each_pair's_order": {"agree": 3, "disagree": 0, "too_close_to_tell": 3}, "mean_difference": 7.15, "mean_absolute_difference_as_percent_of_the_mean_size": 12.9, "mean_absolute_difference_in_changes_between_members_as_percent_of_their_mean_size": 6.9}, "r²SCAN-D4 against ωB97M-V": {"on_each_member's_sign": {"agree": 4, "disagree": 0}, "on_each_pair's_order": {"agree": 3, "disagree": 0, "too_close_to_tell": 3}, "mean_difference": -2.53, "mean_absolute_difference_as_percent_of_the_mean_size": 4.6, "mean_absolute_difference_in_changes_between_members_as_percent_of_their_mean_size": 6.3}, "ωB97M(2) against ωB97M-V": {"on_each_member's_sign": {"agree": 4, "disagree": 0}, "on_each_pair's_order": {"agree": 3, "disagree": 0, "too_close_to_tell": 3}, "mean_difference": 1.35, "mean_absolute_difference_as_percent_of_the_mean_size": 2.9, "mean_absolute_difference_in_changes_between_members_as_percent_of_their_mean_size": 9.3}, "CCSD(T) against ωB97M-V": {"on_each_member's_sign": {"agree": 3, "disagree": 0}, "on_each_pair's_order": {"agree": 0, "disagree": 0, "too_close_to_tell": 3}, "mean_difference": -1.3, "mean_absolute_difference_as_percent_of_the_mean_size": 2.0, "mean_absolute_difference_in_changes_between_members_as_percent_of_their_mean_size": null}}}, {"quantity": "the saddle point's enthalpy over the separate reactants at 298 K, in kJ/mol", "methods_and_checks": ["Single points, in Gaussian bases, on PBE0-D3(BJ) structures, with shared vibrational and spin–orbit terms. CCSD(T) is in a triple-zeta basis, with MP2's correction to quadruple zeta. A member may never have been made. The check that follows covers only the members that are marked as within it. A check on 9 measured activation energies (of β-hydride elimination from alkyls of B, Al and Ga, and of the decay of SiH4, Si2H6 and GeH4) missed its marks, as only 5 gave a saddle in PBE0. With ωB97M-V added for such saddles, 9 of the same cases give one, and ωB97M-V is off by a mean of 10 kJ/mol (6.3%), and most on Si2H6, whose saddle lies under its products. Its changes between like molecules are 83% off, and too few are clear for a verdict."], "members": [{"member": "SnH3(NiPr2) (Z = H)", "ωB97M-V": 257.0, "PBE0-D3(BJ)": 246.7, "r²SCAN-D4": 239.2, "ωB97M(2)": 257.2, "CCSD(T)": 254.6}, {"member": "SnMe3(NiPr2) (Z = Me)", "ωB97M-V": 249.8, "PBE0-D3(BJ)": 243.0, "r²SCAN-D4": 239.1, "ωB97M(2)": 252.3, "CCSD(T)": 250.3}, {"member": "SnCl3(NiPr2) (Z = Cl)", "ωB97M-V": 288.9, "PBE0-D3(BJ)": 254.2, "r²SCAN-D4": 231.7, "ωB97M(2)": 281.2, "CCSD(T)": 269.6}, {"member": "Sn(NiPr2)4 (Z = NiPr2, diisopropylamido)", "ωB97M-V": 260.1, "PBE0-D3(BJ)": 251.3, "r²SCAN-D4": 244.4, "ωB97M(2)": 260.6}], "agreement": {"margin": 4.0, "all methods": {"on_each_member's_sign": {"agree": 4, "disagree": 0}, "on_each_pair's_order": {"agree": 1, "disagree": 3, "too_close_to_tell": 2}}, "PBE0-D3(BJ) against ωB97M-V": {"on_each_member's_sign": {"agree": 4, "disagree": 0}, "on_each_pair's_order": {"agree": 3, "disagree": 0, "too_close_to_tell": 3}, "mean_difference": -15.2, "mean_absolute_difference_as_percent_of_the_mean_size": 5.7, "mean_absolute_difference_in_changes_between_members_as_percent_of_their_mean_size": 70.8}, "r²SCAN-D4 against ωB97M-V": {"on_each_member's_sign": {"agree": 4, "disagree": 0}, "on_each_pair's_order": {"agree": 1, "disagree": 3, "too_close_to_tell": 2}, "mean_difference": -25.4, "mean_absolute_difference_as_percent_of_the_mean_size": 9.6, "mean_absolute_difference_in_changes_between_members_as_percent_of_their_mean_size": 117.6}, "ωB97M(2) against ωB97M-V": {"on_each_member's_sign": {"agree": 4, "disagree": 0}, "on_each_pair's_order": {"agree": 5, "disagree": 0, "too_close_to_tell": 1}, "mean_difference": -1.12, "mean_absolute_difference_as_percent_of_the_mean_size": 1.0, "mean_absolute_difference_in_changes_between_members_as_percent_of_their_mean_size": 25.7}, "CCSD(T) against ωB97M-V": {"on_each_member's_sign": {"agree": 3, "disagree": 0}, "on_each_pair's_order": {"agree": 3, "disagree": 0}, "mean_difference": -7.07, "mean_absolute_difference_as_percent_of_the_mean_size": 2.8, "mean_absolute_difference_in_changes_between_members_as_percent_of_their_mean_size": 50.6}}}]}